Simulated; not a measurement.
{"formula": "EuNb2O6", "space_group": "Pnma", "property": "electric field gradients and quadrupole couplings", "method": {"name": "r²SCAN", "program": "dft", "known_error": "In our tests on 74 crystals, none a known magnet or with a U, 83 quadrupole couplings lay typically 10% from the measured ones, but small ones can be far off, and in four salts with nearly degenerate d orbitals Fe's Mössbauer splittings were mostly 1.6 to 3 times too large."}, "notes": ["The gradients are for atoms at rest. Vzz is the tensor's principal value of largest size. A coupling is the size of eQVzz/h, for the isotope's tabulated quadrupole moment Q (Stone, IAEA, INDC(NDS)-0833, 2021). A site's number counts its element's sites in the structure's order.", "Spin–orbit coupling is left out, which can move the gradients at and beside Eu. In our tests it moved some heavy elements' by next to nothing, and Bi's in Bi₂Se₃ by over half.", "We haven't compared a gradient at Eu with measurement, so the known error doesn't cover it.", "The gradients are those of the magnetic state, whose order, uneven filling of the orbitals or slight distortion can give a site a gradient or an asymmetry that the structure's symmetry forbids. Where it makes a site's atoms differ, the largest is given. An NQR line leaves out the hyperfine field of that order, which would split it.", "The remaining notes are on the crystal's structure and ground state.", "r²SCAN can make the volume of a compound of divalent Eu 5% too small.", "r²SCAN puts europium's filled 4f states too high, so the real gap may be much wider than r²SCAN's.", "r²SCAN can choose the wrong magnetic order, or give one to a crystal that really has none."], "caution": "Some of these results are doubtful; see the notes after them.", "values": {"sites": {"Eu": {"Vzz_1e21_V_per_m2": 12.5, "asymmetry": 0.04, "isotope": "151Eu", "quadrupole_coupling_size_MHz": 274, "highest_NQR_line_MHz": 82.1}, "Nb": {"Vzz_1e21_V_per_m2": -5.42, "asymmetry": 0.69, "Vzz_axis": "towards a neighbouring O", "isotope": "93Nb", "quadrupole_coupling_size_MHz": 41.9, "highest_NQR_line_MHz": 6.71}, "O1": {"Vzz_1e21_V_per_m2": -1.64, "asymmetry": 0.13, "isotope": "17O", "quadrupole_coupling_size_MHz": 1.01, "highest_NQR_line_MHz": 0.303}, "O2": {"Vzz_1e21_V_per_m2": 1.32, "asymmetry": 0.62, "isotope": "17O", "quadrupole_coupling_size_MHz": 0.816, "highest_NQR_line_MHz": 0.23}, "O3": {"Vzz_1e21_V_per_m2": -1.1, "asymmetry": 0.9, "isotope": "17O", "quadrupole_coupling_size_MHz": 0.682, "highest_NQR_line_MHz": 0.183}, "O4": {"Vzz_1e21_V_per_m2": -1.86, "asymmetry": 0.76, "isotope": "17O", "quadrupole_coupling_size_MHz": 1.15, "highest_NQR_line_MHz": 0.316}}}, "structure": {"cell": {"a": 11.141, "b": 7.622, "c": 5.469}, "sites": [["Eu", "4c", 0.0426, 0.25, 0.0434], ["Nb", "8d", 0.1427, 0.5053, 0.5341], ["O", "4c", 0.1458, 0.25, 0.4574], ["O", "4c", 0.3747, 0.25, 0.1462], ["O", "8d", 0.0252, 0.5387, 0.2748], ["O", "8d", 0.2103, 0.0539, 0.8712]], "relaxed_in": "r²SCAN", "starting_structure": "a calculated one from the Materials Project"}, "ground_state": {"method": "r²SCAN", "program": "dft", "energy_above_hull_meV_per_atom": 0, "magnetic_order": "antiferromagnetic"}, "notes_on_the_results": {"notes": ["By Löwdin's projections, Nb's d orbitals hold 3.05 electrons, and dxy + dx²−y² − (dxz + dyz)/2 − dz² is −0.06, with z along the axis of Vzz. These counts move charge from anions to cations, so they compare only between sites with like neighbours, and to about 0.03 electron. A positive imbalance makes Vzz more positive, but uneven p orbitals, which aren't counted, often outweigh it.", "Where the asymmetry is near 1, Vzz's sign and axis say little.", "The remaining notes are on the crystal's structure and ground state.", "The crystal's relaxation began in space group P2_1/c with 36 atoms in the primitive cell, and ended within 0.03 Å of the higher symmetry of space group Pnma.", "Learned potentials relaxed some other structures of this formula and put them higher, and DFT didn't calculate them, so one may still be lower."]}, "run_times": {"this_property": ["r²SCAN single point with electric field gradients, 2 runs (36 atoms, spin-polarised): 3.8 min (120 k-points) and 6.0 min (210 k-points) on 16 vCPUs (AMD EPYC).", "r²SCAN single point (36 atoms, 200 k-points, spin-polarised): 8.5 min on 16 vCPUs (AMD EPYC).", "Together these used 4.9 vCPU-hours."]}}